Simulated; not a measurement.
{"formula": "AgMnF4", "space_group": "I4_1md", "property": "refractive index and optical absorption", "method": {"name": "r²SCAN+U by independent particles, moved to HSE06's gap, without excitons, local fields, phonons or spin–orbit coupling", "program": "dft", "known_error": "We have no test on magnets, and in our tests on 54 other crystals with direct gaps over 1.2 eV, it missed the refractive index measured below the gap by 3% on average."}, "notes": ["The onsets share the error of HSE06's gap. In our tests on 44 magnetic insulators of 3d metals, HSE06 missed the measured gap, mostly an edge of absorption, by 0.7 eV on average, and was usually too wide.", "Coordinates of k are in the reciprocal axes of the conventional cell.", "The remaining notes are on the crystal's structure and ground state.", "In our tests on five chlorides and bromides, the gap in r²SCAN with a U was up to 1.5 eV too narrow. We have tested no fluoride, whose gap may be several eV too narrow.", "r²SCAN+U can choose the wrong magnetic order, or give one to a crystal that really has none."], "caution": "Some of these results are doubtful; see the notes after them.", "structure": {"cell": {"a": 7.031, "c": 6.934}, "sites": [["Ag", "4a", 0, 0, 0], ["Mn", "4a", 0, 0, 0.5019], ["F", "8b", 0, 0.317, 0.5524], ["F", "8b", 0, 0.3175, 0.9414]], "relaxed_in": "r²SCAN+U (U = 1.7 eV on Mn)", "starting_structure": "a calculated one from the Open Quantum Materials Database"}, "values": {"refractive_index_at_long_wavelengths": 1.77, "electronic_permittivity": 3.12, "refractive_index_at_589_nm": 1.91, "refractive_index_at_589_nm_by_polarisation": {"across c": 1.93, "along c": 1.89}, "birefringence_at_long_wavelengths": 0.017, "birefringence_at_589_nm": 0.041, "abbe_number": 4.0, "onset_of_direct_absorption_at_1_per_μm_eV": 2.77, "onset_above_band_gap_eV": 0.08, "onset_of_direct_absorption_at_10_per_μm_eV": 2.84, "direct_absorption_at_589_nm_per_μm": 0, "efficiency_of_an_ideal_solar_cell_0.5_μm_thick_by_direct_absorption_percent": 7.3}, "ground_state": {"method": "r²SCAN+U", "program": "dft", "energy_above_hull_meV_per_atom": 40, "magnetic_order": "ferromagnetic"}, "notes_on_the_results": {"notes": ["Every transition is moved up by 1.60 eV, which makes the least direct gap 2.77 eV, as in HSE06. The band gap in HSE06 is 2.69 eV, and without phonons nothing is absorbed between the two.", "The transition across r²SCAN+U's least direct gap, at a point near k = (0, 0, 0.2), is weak: its Kane energy 2|p|²/m is 0.20 eV, as a mean over polarisations (0.30 across c and 0.00 along c). That is summed over the 2 transitions within about 0.03 eV of the lowest. No transition at that point up to 3.0 eV higher has a mean Kane energy of 1 eV. But absorption is strong just above that gap, so the transition across the least direct gap doesn't describe the edge.", "The polarisations' onsets lie close together: their spread, from where one reaches 1 per μm to where all do, is 0.06 eV.", "Up to 10 eV, the mean ε₂, smoothed by 0.1 eV, has 7 peaks, of which the lowest in energy and the most prominent are 4.7 at 3.2 eV, 0.92 at 4.9 eV, 1.2 at 7.2 eV and 2.5 at 8.7 eV.", "Sunlight (AM1.5G) offers 4.1 mA/cm² above the band gap of 2.69 eV, of which a film 500 nm thick on a mirror, with no reflection at its front, absorbs 3.3 by direct transitions. With only the radiative loss of a perfect absorber with that gap, a film's efficiency would be 7.3%. That is as uncertain as the absorption near the edge.", "The shift exceeds the gap that it corrects, so the strength of the absorption near the edge is uncertain. Where that absorption is strong, the index is uncertain too, even at long wavelengths. In a magnet one shift for all transitions is crude, and those within an ion's own shell, which colour many such crystals, are missing.", "The remaining notes are on the crystal's structure and ground state.", "The crystal lies 40 meV per atom above another structure of this formula, one from our own calculations in space group P2_1/c."]}, "run_times": {"this_property": ["HSE06 single point with band energies (12 atoms, 45 k-points, bands at 6 k-points, spin-polarised): 34 s on 16 vCPUs (AMD EPYC).", "r²SCAN+U single point with independent-particle optics (12 atoms, 256 k-points, 113 bands, k·p interpolation between the k-points, spin-polarised): 89 s on 4 vCPUs (AMD EPYC).", "r²SCAN+U single point with independent-particle optics (12 atoms, 256 k-points, 1 k-point for the optics, 27 empty bands, spin-polarised): 67 s on 4 vCPUs (AMD EPYC).", "Together these used 19 vCPU-minutes."]}}